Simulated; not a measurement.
{"formula": "Ti3Te2Se2", "space_group": "C2/m", "property": "Bader charges", "method": {"name": "r²SCAN, with Bader's analysis of the density", "program": "our DFT code", "known_error": "In our tests on over 100 crystals, our DFT code's and VASP's mean charges of an element differed by 0.01 e in the median, and by about 0.3 e at most, in perchlorates, where our DFT code's match a calculation with all the electrons."}, "notes": ["A Bader charge is not an oxidation state: in a salt it's usually smaller, and in an alloy it also counts how the atoms share the space.", "Our own script averages the atoms' charges, and gives any maximum of the density on a bond between two like atoms of a non-metal or metalloid to those atoms.", "Electrons between the atoms, as in an electride, count as an atom's unless the density has a maximum there.", "The values leave out spin–orbit coupling.", "The remaining notes are on the crystal's structure and ground state.", "Without a U, r²SCAN can turn an insulating sulfide or selenide with moments into a metal, as r²SCAN did GaV₄S₈ in our tests, though most such metals had no gap in HSE06 either.", "r²SCAN can give a metal moments that are too large, or that the real one lacks, and can choose the wrong order."], "values": {"mean_charges_e": {"Ti": 1.43, "Te": -0.99, "Se": -1.15}, "mean_basin_volumes_Å3": {"Ti": 11.3, "Te": 33.7, "Se": 29.1}}, "structure": {"cell": {"a": 13.972, "b": 3.782, "c": 6.778, "beta": 117.04}, "sites": [["Ti", "2a", 0, 0, 0], ["Ti", "4i", 0.2538, 0, 0.1929], ["Te", "4i", 0.3666, 0, 0.6886], ["Se", "4i", 0.1168, 0, 0.7886]], "relaxed_in": "r²SCAN", "starting_structure": "a calculated one from the Materials Project"}, "ground_state": {"method": "r²SCAN", "program": "our DFT code", "energy_above_hull_meV_per_atom": 0, "magnetic_order": "ferrimagnetic"}, "run_times": {"this_property": ["Our DFT code, r²SCAN single point with Bader charges (7 atoms, 768 k-points, spin-polarised): 54 s on 16 vCPUs (AMD EPYC)."]}}